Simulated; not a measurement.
{"formula": "BS2", "space_group": "P2_1/c", "property": "surface energy and band edges", "of": {"face": "(0 0 1)", "termination": "BS2, with BS2 at 3.40 Å beneath it as cut"}, "method": {"name": "r²SCAN+rVV10 on a slab, with HSE06 for the band edges that are marked so", "program": "dft", "known_error": "In our tests on ten faces, ionisation energies were on average 0.4 eV off in HSE06 and 0.8 in r²SCAN, and up to 1.1 and 1.7 too low (MgO), and seven faces' affinities 0.3 and 0.4 eV off on average, and up to 0.9 and 1.2; the surface energy is untested."}, "notes": ["Layers, chains or molecules can stay where the learned potential left them, with forces under the limit, so the outer atoms' moves are unsure.", "The cut breaks no bond between nearest neighbours.", "The slab is bare and stoichiometric. A learned potential (PET-OMat) chose its cut and starting positions, from which r²SCAN+rVV10 relaxed it, with its middle held. A reconstruction may have been missed.", "The remaining notes are on the crystal's structure and ground state.", "The gap in r²SCAN+rVV10 is typically 20 to 30% too narrow, by our tests."], "structure": {"cell": {"a": 6.806, "b": 10.544, "c": 7.683, "beta": 117.68}, "sites": [["B", "4e", 0.02, 0.1344, 0.2516], ["B", "4e", 0.1728, 0.6334, 0.7655], ["S", "4e", 0.0832, 0.1977, 0.759], ["S", "4e", 0.2451, 0.5857, 0.2753], ["S", "4e", 0.245, 0.0329, 0.2728], ["S", "4e", 0.3886, 0.7393, 0.7845]], "relaxed_in": "r²SCAN+rVV10", "starting_structure": "a calculated one from the Materials Cloud three-dimensional crystals database, as copied in the data set Massive Atomic Diversity", "slab": {"atoms": 72, "thickness_A": 20.4, "surface_cell": {"a": 6.81, "b": 10.54, "gamma": 90.0}}}, "values": {"surface_energy_J_per_m2": 0.13, "ionisation_energy_eV": 6.11, "electron_affinity_eV": 3.49, "ionisation_energy_hse06_eV": 6.49, "electron_affinity_hse06_eV": 3.23, "gap_at_face_eV": 2.62, "tensile_surface_stress_averaged_over_directions_N_per_m": 0.0, "outer_atoms_move_out_from_slab_middle_A": {"S": 0.04, "B": 0.04}}, "ground_state": {"method": "r²SCAN+rVV10", "program": "dft", "energy_above_hull_meV_per_atom": 0, "magnetic_order": "none"}, "run_times": {"this_property": ["The learned potential PET-OMat, first guess at the structure, which DFT may not use (24 atoms): 14 s on 4 vCPUs (AMD EPYC).", "The learned potential PET-OMat, screening and relaxations of candidate slabs, 5 runs: from 76 s (at most 128 atoms, 1 face) to 5.5 min (at most 128 atoms, 12 faces) on 16 vCPUs, summing to 14 min.", "r²SCAN+rVV10 relaxation in a fixed cell, 6 runs (6 k-points, cell with vacuum): from 20 s (48 atoms, 4 steps) to 30 s (96 atoms, 3 steps) on 16 vCPUs (AMD EPYC), summing to 2.5 min.", "r²SCAN+rVV10 single point, 9 runs (cell with vacuum): from 11 s (48 atoms, 6 k-points) to 39 s (96 atoms, 6 k-points) on 16 vCPUs (AMD EPYC), summing to 2.9 min.", "r²SCAN+rVV10 single point, 3 runs (24 atoms, 24 k-points): 13 to 44 s each on 4 vCPUs, summing to 97 s.", "r²SCAN+rVV10 single point with band energies, 3 runs (6 k-points, cell with vacuum): from 37 s (72 atoms, bands at 17 k-points) to 75 s (96 atoms, bands at 14 k-points) on 16 vCPUs (AMD EPYC), summing to 3.0 min.", "r²SCAN+rVV10 single point with band energies, 2 runs (24 atoms, bands at 1 k-point): 13 s (18 k-points) and 15 s (24 k-points) on 4 vCPUs (AMD EPYC).", "HSE06 single point with band energies (24 atoms, 24 k-points, bands at 3 k-points): 31 s on 32 vCPUs (AMD EPYC).", "HSE06 single point, 3 runs (4 k-points, cell with vacuum): from 9.7 min (48 atoms) to 77 min (72 atoms) on 16 vCPUs (AMD EPYC), summing to 2.3 h.", "Together these used 43 vCPU-hours.", "These runs were for 3 cuts of its faces together."]}}